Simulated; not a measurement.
{"formula": "Ba3Nb2O2(PO4)4", "space_group": "P-1", "property": "relaxed structure and formation energy", "method": {"name": "r²SCAN", "program": "dft", "known_error": "On oxides and halides in our tests, it missed measured formation enthalpies by 0.07 eV per atom and volumes by 1% on average. Its competing phases and elements may have used any of our builds. Put on one zero, their energies agreed within 0.13 meV per atom in nine of ten, but about one magnetic run in fifty ended in another state."}, "notes": ["A learned potential took the relaxation's first steps, and DFT finished it. No distortion of lower symmetry was looked for, except any that an order of spins or orbitals brings, so the crystal may be unstable against one.", "The hull is built from a list of measured and predicted phases of these elements, in the same method. Most of those were relaxed by a learned potential and then loosely by DFT, which in a few left the potential's cell as it was.", "In our tests the cohesive energies of 22 transition metals missed by 0.4 eV per atom on average, and a compound carries its elements' errors in proportion.", "A label such as Ba1 counts that element's sites, in the structure's order.", "The formation energy is relative to bcc Ba, bcc Nb, black P (measured enthalpies usually start from red P or else from white P, which lies higher) and O₂ molecules.", "Our list of phases has no other structure of this formula, so none was compared.", "In a wide-gap oxide of Ti, V, Nb, Ta, Mo or W, the gap in r²SCAN is typically 0 to 15% below the measured edge of absorption, by our tests."], "values": {"formation_energy_eV_per_atom": -2.924, "energy_above_hull_meV_per_atom": 0, "cohesive_energy_eV_per_atom": 6.02, "band_gap_eV": 3.71, "gap_is_direct": true, "least_direct_gap_eV": 3.71, "density_g_per_cm3": 4.08, "volume_Å3_per_atom": 15.2, "magnetic_order": "none", "dimensions_of_bonding": 3, "is_polar": false, "nearest_neighbours_Å": {"P–O": 1.51, "Nb–O": 1.75, "Ba–O": 2.73}, "neighbours": {"Ba1": "10 O at 2.78 to 3.22 Å", "Ba2": "9 O at 2.73 to 3.08 Å", "Nb": "6 O at 1.75 to 2.23 Å [NbO₆ octahedron, uneven bonds, angles 80 to 99°]", "P1 and P2": "4 O at 1.51 to 1.57 Å", "O1 and O9": "1 P at 1.52 Å and 3 Ba at 2.78 to 3.22 Å", "O2, O6, O7 and O8": "1 P at 1.53 to 1.57 Å, 1 Nb at 2.00 to 2.23 Å (P–O–Nb 136 to 155°) and 1 Ba at 2.79 to 2.96 Å", "O3": "1 P at 1.55 Å and 1 Nb at 1.96 Å (P–O–Nb 147°)", "O4": "1 P at 1.51 Å and 2 Ba at 2.73 and 2.75 Å", "O5": "1 Nb at 1.75 Å and 2 Ba at 2.86 and 3.08 Å"}, "shortest_distances_of_other_pairs_Å": {"Ba–P": 3.36, "Ba–Nb": 3.81}, "lowest_mixture_of_other_formulas": [{"formula": "Ba2P2O7", "space_group": "Pnma", "share_of_atoms": 0.611, "formation_energy_eV_per_atom": -3.018, "structure_is_from": "the Materials Project"}, {"formula": "NbO(PO4)", "space_group": "P2_1/c", "share_of_atoms": 0.227, "formation_energy_eV_per_atom": -2.694, "structure_is_from": "the Materials Project"}, {"formula": "Nb9O21(PO4)", "space_group": "I-4", "share_of_atoms": 0.162, "formation_energy_eV_per_atom": -2.857, "structure_is_from": "the Materials Project"}], "energy_above_that_mixture_meV_per_atom": -5}, "structure": {"cell": {"a": 4.943, "b": 8.986, "c": 9.564, "alpha": 87.42, "beta": 79.97, "gamma": 78.92}, "sites": [["Ba", "1a", 0, 0, 0], ["Ba", "2i", 0.5056, 0.7706, 0.4067], ["Nb", "2i", 0.2339, 0.6162, 0.7714], ["P", "2i", 0.2034, 0.6306, 0.1396], ["P", "2i", 0.3188, 0.1232, 0.2793], ["O", "2i", 0.034, 0.7525, 0.2406], ["O", "2i", 0.0462, 0.1871, 0.2169], ["O", "2i", 0.0652, 0.4902, 0.1396], ["O", "2i", 0.249, 0.0676, 0.4304], ["O", "2i", 0.232, 0.5691, 0.5956], ["O", "2i", 0.2558, 0.6919, 0.9878], ["O", "2i", 0.4677, 0.2608, 0.2865], ["O", "2i", 0.4881, 0.5718, 0.1913], ["O", "2i", 0.4935, 0.0011, 0.1797]], "relaxed_in": "r²SCAN", "before_relaxation": {"source": "a measured one from the Crystallography Open Database", "space_group": "P-1", "cell": {"a": 4.89, "b": 9.076, "c": 9.521, "alpha": 88.81, "beta": 78.64, "gamma": 78.49}, "sites": [["Ba", "1a", 0, 0, 0], ["Ba", "2i", 0.4484, 0.7834, 0.4114], ["Nb", "2i", 0.2435, 0.6078, 0.7717], ["P", "2i", 0.1922, 0.6342, 0.14], ["P", "2i", 0.3073, 0.1347, 0.2831], ["O", "2i", 0.0088, 0.7561, 0.2399], ["O", "2i", 0.0411, 0.1954, 0.2154], ["O", "2i", 0.058, 0.4942, 0.137], ["O", "2i", 0.2167, 0.0891, 0.4366], ["O", "2i", 0.2363, 0.5608, 0.597], ["O", "2i", 0.2595, 0.6904, 0.9872], ["O", "2i", 0.4617, 0.2662, 0.2893], ["O", "2i", 0.4738, 0.5775, 0.1965], ["O", "2i", 0.4886, 0.0077, 0.186]]}}, "measured": ["Measured at an unlisted temperature: a = 4.890 Å, b = 9.076 Å, c = 9.521 Å, α = 88.81°, β = 78.64° and γ = 78.49° (Wang et al., Journal of Materials Chemistry, 2000; COD 7203989). The relaxed volume is 1.1% larger. In the measured cell, the relaxed fractional coordinates put every atom within 0.28 Å of its measured place."], "notes_on_the_results": {"notes": ["Through its 10 O, Ba1 shares edges with 6 Ba, 2 Nb and 4 P, and corners with 2 P. Through its 9 O, Ba2 shares edges with 4 Ba, 2 Nb and 3 P, and corners with 2 Ba and 1 P. Through its 6 O, Nb shares edges with 3 Ba, and corners with 5 P. Through its 4 O, P1 shares edges with 2 Ba, and corners with 1 Ba and 3 Nb. Through its 4 O, P2 shares edges with 3 Ba, and corners with 1 Ba and 2 Nb.", "No moments survive from a start with parallel spins.", "The band gap is direct, at the zone-boundary point k = (0, 0.5, 0). The conduction bands are as low at the zone-boundary point k = (0, 0, 0.5), to within 0.01 eV. Here k is in the reciprocal axes of the conventional cell."]}, "run_times": {"relaxation_and_ground_state": ["The learned potential PET-MAD, first guess at the structure, which DFT may not use (27 atoms): 13 s on 4 vCPUs (Intel Xeon).", "r²SCAN single point, 2 runs (27 atoms): 11 s (32 k-points, spin-polarised) and 14 s (96 k-points) on 16 vCPUs (AMD EPYC).", "r²SCAN relaxation (27 atoms, 32 k-points, 10 steps): 20 s on 16 vCPUs (AMD EPYC).", "r²SCAN single point with band energies, 2 runs (27 atoms, 24 k-points): 9 s (bands at 22 k-points) and 19 s (bands at 101 k-points) on 16 vCPUs (AMD EPYC).", "Together these used 20 vCPU-minutes."]}}